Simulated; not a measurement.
{"formula": "InGe2Te3", "space_group": "Immm", "property": "relaxed structure and formation energy", "method": {"name": "r²SCAN+rVV10", "program": "dft", "known_error": "On compounds with a large volume per atom in our tests, it missed measured formation enthalpies by 0.06 eV per atom and volumes by 1.7% on average. Its competing phases and elements may have used one too. Put on one zero, their energies agreed within 0.13 meV per atom in nine of ten, but about one magnetic run in fifty ended in another state."}, "notes": ["A learned potential took the relaxation's first steps, and DFT finished it. No distortion of lower symmetry was looked for, except any that an order of spins or orbitals brings, so the crystal may be unstable against one.", "The values with spin–orbit coupling rest on a further run, with no atom moved. All the others leave it out.", "The hull is built from a list of measured and predicted phases of these elements, in the same method. Most of those were relaxed by a learned potential and then loosely by DFT, which in a few left the potential's cell as it was.", "The states at the Fermi level are averaged over about 0.1 eV.", "A label such as Te1 counts that element's sites, in the structure's order.", "The formation energy is relative to fcc In, diamond Ge and trigonal Te.", "Our list of phases has no other structure of this formula, so none was compared."], "values": {"formation_energy_eV_per_atom": -0.13, "energy_above_hull_meV_per_atom": 91, "cohesive_energy_eV_per_atom": 3.18, "band_gap_eV": 0.0, "states_at_fermi_level_per_eV_per_atom": 0.35, "unenhanced_sommerfeld_coefficient_mJ_per_K2_per_mol_of_atoms": 0.82, "density_g_per_cm3": 6.51, "volume_Å3_per_atom": 27.32, "magnetic_order": "none", "formation_energy_with_spin_orbit_eV_per_atom": -0.124, "band_gap_with_spin_orbit_eV": 0.0, "states_at_fermi_level_with_spin_orbit_per_eV_per_atom": 0.35, "dimensions_of_bonding": 3, "is_polar": false, "nearest_neighbours_Å": {"Ge–Te": 2.95, "In–Te": 2.99}, "neighbours": {"In": "6 Te (2 at 2.99 and 4 at 3.09 Å) [InTe₆ octahedron, angles 87 to 93°]", "Ge": "6 Te (2 at 2.95, 2 at 2.99 and 2 at 3.02 Å) [GeTe₆ octahedron]", "Te1": "2 In at 2.99 Å and 4 Ge at 3.02 Å", "Te2": "4 Ge (2 at 2.95 and 2 at 2.99 Å) and 2 In at 3.09 Å"}, "lowest_mixture_of_other_formulas": [{"formula": "InGeTe3", "space_group": "P-31m", "share_of_atoms": 0.833, "formation_energy_eV_per_atom": -0.266, "structure_is_by_analogy": true}, {"formula": "Ge", "share_of_atoms": 0.167}], "energy_above_that_mixture_meV_per_atom": 91}, "structure": {"cell": {"a": 4.249, "b": 5.982, "c": 12.896}, "sites": [["In", "2a", 0, 0, 0], ["Ge", "4i", 0, 0, 0.3335], ["Te", "2d", 0.5, 0, 0.5], ["Te", "4j", 0.5, 0, 0.1744]], "relaxed_in": "r²SCAN+rVV10", "before_relaxation": {"source": "a calculated one from the Alexandria database", "space_group": "Immm", "cell": {"a": 4.319, "b": 6.032, "c": 13.129}, "sites": [["In", "2a", 0, 0, 0], ["Ge", "4i", 0, 0, 0.3324], ["Te", "2d", 0.5, 0, 0.5], ["Te", "4j", 0.5, 0, 0.1759]]}}, "notes_on_the_results": {"notes": ["No lower state came from starting with parallel or opposed spins."]}, "run_times": {"relaxation_and_ground_state": ["The learned potential PET-MAD, first guess at the structure, which DFT may not use (6 atoms): 11 s on 4 vCPUs (Intel Xeon).", "r²SCAN+rVV10 single point, 8 runs (6 atoms): from 11 s (72 k-points, spin-polarised) to 24 s (540 k-points) on 4 vCPUs (AMD EPYC), summing to 1.9 min.", "r²SCAN+rVV10 single point, 4 runs (12 atoms, spin-polarised, light settings): from 11 s (120 k-points) to 13 s (96 k-points) on 16 vCPUs (AMD EPYC), summing to 48 s.", "r²SCAN+rVV10 relaxation, 2 runs (6 atoms, 5 steps): 9 s (240 k-points) and 11 s (540 k-points) on 16 vCPUs (AMD EPYC).", "r²SCAN+rVV10 single point with band energies (6 atoms, 243 k-points, bands at 233 k-points): 8 s on 16 vCPUs (AMD EPYC).", "r²SCAN+rVV10 single point with density of states (6 atoms, 135 k-points, 1,080-point k-mesh for the density of states): 9 s on 16 vCPUs (AMD EPYC).", "r²SCAN+rVV10+SOC single point with density of states (6 atoms, 135 k-points, 1,080-point k-mesh for the density of states): 19 s on 16 vCPUs (AMD EPYC).", "Together these used 36 vCPU-minutes."]}}